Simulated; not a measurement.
{"formula": "Cu2ZnSnS4", "space_group": "Pmn2_1", "property": "point defect", "of": {"defect": "Mg on Cu's site"}, "method": {"name": "r²SCAN supercell at one k-point, searched from several starting structures in PBEsol, corrected for its size, and set against HSE06's band edges", "program": "VASP 6.6.1, with our DFT code for the band edges and the permittivity, and pydefect 0.10.1 for the correction", "known_error": "Twenty donors' levels were 0.15 eV from measured ones on average, but the seven deeper than 0.1 eV were 0.4 off and the worst 1.4; formation energies were 0.5 eV off for Schottky and Frenkel pairs, nearly all in halides, and a like calculation of neutral oxygen vacancies was 0.8 eV off."}, "notes": ["Charges from +1 to −1 were calculated, in a supercell of 64 atoms whose images lie 11.9 Å apart. There, at one mean-value k-point, away from Γ, VASP relaxed nine defect structures with PBEsol, and then, with r²SCAN, the best at each charge that the defect held. A relaxation stops, often at its first step in the second functional, once it is predicted to gain under 4 meV more in the first or 8 meV in the second, and that gain is counted. One that runs out of steps may have up to 50 meV left. The size correction (after Kumagai and Oba) uses a static permittivity of 9.9 to 11.2 by axis, from our DFT code's perturbation theory with r²SCAN. That functional gives this crystal a direct gap of only 0.39 eV, so the permittivity is a rough one, from a coarse k-mesh that avoids the points of high symmetry.", "This Mg has its usual valence at a charge of +1, so at −1 the last electrons may be trapped on the host's atoms beside it, or lie in its own 3s shell. Only the nearest neighbours are listed, so longer bonds may be left out.", "The remaining notes are on the crystal's structure and ground state.", "A real form can lie above another if it is made at high pressure or temperature. DFT can also misrank two forms, as r²SCAN puts rutile above anatase, and hcp Co above bcc.", "r²SCAN puts Cu's and Ag's filled d levels too high, so such a compound's gap is typically 0.6 to 1.1 eV too narrow, and can close."], "caution": "Some of these results are doubtful; see the notes after them.", "structure": {"cell": {"a": 7.607, "b": 6.615, "c": 6.304}, "sites": [["Cu", "4b", 0.2508, 0.1683, 0], ["Zn", "2a", 0, 0.3341, 0.4953], ["Sn", "2a", 0, 0.664, 0.9957], ["S", "2a", 0, 0.3177, 0.867], ["S", "2a", 0, 0.671, 0.383], ["S", "4b", 0.2432, 0.1554, 0.3628]], "relaxed_in": "r²SCAN", "starting_structure": "a calculated one from the Materials Project"}, "values": {"host_band_gap_eV": 1.22, "stable_charges": [1], "further_charges_may_be_stable": true, "transition_levels": [], "formation_energy_with_fermi_level_at_valence_band_top_eV": {"+1": -0.08}, "formation_energy_with_fermi_level_in_mid_gap_eV": 0.53, "growth_for_these_energies": {"favours_the_defect": "most", "chemical_potentials_from_elements_at_0_K_eV": {"Mg": -2.74, "Cu": -0.22}, "in_equilibrium_with": ["the phases into which the crystal would decompose, in its place", "solid SnS from the Materials Project", "solid ZnS from the Materials Project", "solid MgS from the Materials Project"]}}, "ground_state": {"method": "r²SCAN", "program": "our DFT code", "energy_above_hull_meV_per_atom": 10, "magnetic_order": "none"}, "notes_on_the_results": {"notes": ["Aligned by the mean electrostatic potential, HSE06's valence-band top lies 0.68 eV below r²SCAN's, and its conduction-band bottom 0.13 eV above r²SCAN's, whose gap is 0.41 eV with the supercell's settings. These values leave out spin–orbit coupling, which hardly changes the ground state's gap. Unless it is said below, a deep level stays put while those edges move, so its depth changes by that edge's shift.", "At a charge of +1, it has 4 S at 2.41 Å, where Cu had 4 S at 2.30 Å. At a charge of −1, it has 4 S at 2.39 to 2.44 Å, where Cu had 4 S at 2.30 Å, and one S atom has moved 0.8 Å towards the defect's site.", "These energies put the crystal 10 meV per atom above its competing phases of other formulas, which is within the functional's error, so it is taken as level with them, which narrows the chemical potentials' range or fixes them.", "At a charge of −1, but for the move of the conduction-band bottom to HSE06's, electrons are bound hardly more deeply than in the perfect crystal, if at all, and may lie on the host. So that charge isn't counted. Whether a charge more negative than +1 is stable isn't known, since that turns on an energy that this method can't give.", "These numbers aren't settled, and are only for information. With the Fermi level at the valence-band top, the formation energy came out at 2.23 eV at a charge of −1. Counted from the valence-band top, the runs put the level (+1/−1) at 1.16 eV.", "With the Fermi level less than 0.08 eV above the valence-band top its energy is below zero, so it would form until it had pushed the Fermi level back.", "The remaining notes are on the crystal's structure and ground state.", "Another structure of this formula, a measured one (COD 4328658) in space group I-4, lies 8 meV per atom below the crystal."]}, "run_times": {"this_property": ["Our DFT code, r²SCAN single point (16 atoms, 36 k-points): 27 s on 4 vCPUs (Intel Xeon).", "Our DFT code, HSE06 single point (16 atoms, 54 k-points): 2.9 min on 16 vCPUs (AMD EPYC).", "Our DFT code, r²SCAN single point with band energies (16 atoms, 64 k-points, bands at 4 k-points): 48 s on 4 vCPUs (Intel Xeon).", "Our DFT code, r²SCAN DFPT permittivity and Born charges with their ground state (16 atoms, 36 k-points): 5.3 min on 16 vCPUs (AMD EPYC).", "Our DFT code, r²SCAN DFPT Γ-point phonons with their ground state (16 atoms, 36 k-points): 75 min on 16 vCPUs (AMD EPYC).", "pydefect, finite-size charge corrections, 9 runs: 2 s each on 4 vCPUs, summing to 18 s.", "Its runs, timed or not, include those on the perfect crystal, and any on an element, but not those behind its hull of competing phases."]}}